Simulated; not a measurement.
{"formula": "KCuO2", "space_group": "Cmcm", "property": "effective masses", "method": {"name": "r²SCAN without spin–orbit coupling or phonons, as the bare bands' conductivity masses, averaged over each edge's carriers at 300 K", "program": "The DFT code and BoltzTraP2 26.3.1"}, "notes": ["A carrier's mass is the harmonic mean over directions.", "The distance to the next band is the least at one k-point, among the states within 0.1 eV of the edge.", "Values are capped at 50 mₑ. A heavier mass is only rough, and the interpolation's noise can make it far too light.", "Coordinates of k are in the reciprocal axes of the conventional cell.", "The remaining notes are on the crystal's structure and ground state.", "In our tests on oxides and fluorides of Cu or Ag that is beyond divalent, the gap in r²SCAN was typically 45 to 65% narrower than HSE06's, which may itself be too wide."], "caution": "Some of these results are doubtful; see the notes after them.", "values": {"electron_mass_mₑ": 1.6, "electron_masses_by_direction_mₑ": {"along c": 0.68, "along b": 3.6, "along a": 6.9}, "electron_density_of_states_mass_mₑ": 3.7, "effective_density_of_conduction_states_at_300_K_per_cm3": 1.8e+20, "conduction_bottom_at": "near k = (0, 1, 0.48)", "distance_to_the_next_conduction_band_eV": 0.0, "hole_mass_mₑ": 3.1, "hole_masses_by_direction_mₑ": {"along c": 1.2, "along b": 11, "along a": "over 50"}, "hole_density_of_states_mass_mₑ": 7.2, "effective_density_of_valence_states_at_300_K_per_cm3": 4.8e+20, "valence_top_at": "Γ", "distance_to_the_next_valence_band_eV": 0.03}, "structure": {"cell": {"a": 4.419, "b": 11.592, "c": 5.393}, "sites": [["K", "4c", 0, 0.1981, 0.25], ["Cu", "4c", 0, 0.4977, 0.25], ["O", "8f", 0, 0.3949, -0.0044]], "relaxed_in": "r²SCAN", "starting_structure": "a measured one from the Crystallography Open Database"}, "ground_state": {"method": "r²SCAN", "program": "dft", "energy_above_hull_meV_per_atom": 0, "magnetic_order": "none"}, "notes_on_the_results": {"notes": ["Holes, whose edge lies at Γ: 1.17 mₑ along c, 10.9 along b and 53 along a, with a harmonic mean of 3.12. Their density-of-states mass, with all bands and valleys, is 7.15 mₑ. At the edge's own wavevector, the next band lies 0.08 eV lower. Among the states within 0.1 eV of the edge, that vertical distance falls to about 0.03 eV.", "The gap of these bands, 1.27 eV, is well under HSE06's with spin–orbit coupling, 2.97, but HSE06 can overstate the gaps of such compounds, so either may be the nearer.", "The remaining notes are on the crystal's structure and ground state.", "Learned potentials relaxed some other structures of this formula and put them higher, and DFT didn't calculate them, so one may still be lower."], "on_the_method": {"known_error": "We have no test on bands as narrow as its holes', whose masses depend strongly on the functional, and whose real carriers often hop as small polarons."}}, "run_times": {"this_property": ["r²SCAN single point with band energies, 3 runs (8 atoms, 72 k-points): from 7 s (bands at 9 k-points) to 13 s (bands at 80 k-points) on 4 vCPUs (AMD EPYC), summing to 27 s.", "r²SCAN single point with band energies, 4 runs (8 atoms, 72 k-points): from 6 s (bands at 255 k-points) to 9 s (bands at 288 k-points) on 16 vCPUs (AMD EPYC), summing to 30 s.", "BoltzTraP2, band interpolation and Boltzmann transport (8 atoms, 4 bands, 592 irreducible k-points): 33 s on 4 vCPUs (Intel Xeon).", "Together these used 12 vCPU-minutes."]}}